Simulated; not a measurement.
{"series": "A film of a wurtzite-type crystal (0001), 8 cation planes thick, at the polar bulk's lattice, between Rh(110) electrodes", "what_changes": "the film", "about": "These values are gathered from the members' own records, and the series may have further members that aren't given here. A pair of members is compared in the methods that have both. The methods disagree on it if two put it in opposite orders, each by more than any stated margin, and it's otherwise too close to tell if one is within that margin. Signs are counted likewise. A percentage is null where the mean size is within the margin. Agreement between methods doesn't show that they're right.", "quantities": [{"quantity": "the electron barrier at the top electrode, with the polarisation pointing towards it, with HSE06's band edges, in eV", "methods_and_checks": ["Each is a shorted, periodic stack at 0 K, relaxed in r²SCAN+rVV10 in VASP from one domain, with interfaces that the learned potential PET-MAD proposed. The other methods are single points on that structure. The electrodes are strained onto the film, by amounts and in cells that can differ between members. An alloy is one ordered arrangement. A stack with an electrode of pure Fe, Co or Ni has collinear spin, and any other has no spin, even if it's magnetic. A barrier is the distance from the Fermi level to the film's band edge, extrapolated to its outermost cations along the straight line of the electrostatic potential at its middle's atoms, whose slope is the field. In a polar (001) fluorite that line is fitted with a tail from each face, which falls to 31% a plane, so its field is the one that the middle would have without the faces' distortions. The values with HSE06's edges are r²SCAN+rVV10's, moved by HSE06's shift of the edge in the film's bulk, so for one bulk their changes are r²SCAN+rVV10's own. These ideal interfaces miss our marks against measured ones, which are rough, oxidised and full of defects. Our 52 barriers with HSE06's edges are a mean of 0.6 eV (28%) off, counting three that we couldn't calculate as wholly wrong, and their changes between electrodes 0.47 eV (94%), with 71% of signs right. In GaN the Fermi level always came out too near the valence band, by up to 1.2 eV. In our own tests, HSE06 in the whole stack differed from its edges alone by a mean of 0.15 eV, and by up to 0.7 (25%). An electrode twice as thick moved two stacks' barriers by up to 0.07 eV (3%), and Quantum ESPRESSO matched VASP's PBEsol barriers to a mean of 0.01 eV (under 1%). Faces of nearly the same energy can have very different barriers, and the search can miss a lower one. Between HfO₂, Hf₀.₅Zr₀.₅O₂ and ZrO₂ on one electrode, beyond the usual shift between those films, 30% of the barriers differed by over 0.25 eV (14% of their mean), and the worst by 2.5 eV, which can reverse the change on switching. So such a difference may come from the face that was found, and not from the film or electrode."], "members": [{"member": "AlN", "note": "Its cell has 42 Å², with an electrode strained by up to 2%.", "HSE06's edges on r²SCAN+rVV10's line-up": 2.63}, {"member": "Al₀.₆₇Sc₀.₃₃N", "note": "Its cell has 83 Å², with an electrode strained by up to 5%.", "HSE06's edges on r²SCAN+rVV10's line-up": 1.33}]}, {"quantity": "the electron barrier at the top electrode, with the polarisation pointing towards it, in eV", "methods_and_checks": ["Each is a shorted, periodic stack at 0 K, relaxed in r²SCAN+rVV10 in VASP from one domain, with interfaces that the learned potential PET-MAD proposed. The other methods are single points on that structure. The electrodes are strained onto the film, by amounts and in cells that can differ between members. An alloy is one ordered arrangement. A stack with an electrode of pure Fe, Co or Ni has collinear spin, and any other has no spin, even if it's magnetic. A barrier is the distance from the Fermi level to the film's band edge, extrapolated to its outermost cations along the straight line of the electrostatic potential at its middle's atoms, whose slope is the field. In a polar (001) fluorite that line is fitted with a tail from each face, which falls to 31% a plane, so its field is the one that the middle would have without the faces' distortions. These ideal interfaces miss our marks against measured ones, which are rough, oxidised and full of defects. Our 52 barriers with HSE06's edges are a mean of 0.6 eV (28%) off, counting three that we couldn't calculate as wholly wrong, and their changes between electrodes 0.47 eV (94%), with 71% of signs right. In GaN the Fermi level always came out too near the valence band, by up to 1.2 eV. In our own tests, HSE06 in the whole stack differed from its edges alone by a mean of 0.15 eV, and by up to 0.7 (25%). An electrode twice as thick moved two stacks' barriers by up to 0.07 eV (3%), and Quantum ESPRESSO matched VASP's PBEsol barriers to a mean of 0.01 eV (under 1%). Faces of nearly the same energy can have very different barriers, and the search can miss a lower one. Between HfO₂, Hf₀.₅Zr₀.₅O₂ and ZrO₂ on one electrode, beyond the usual shift between those films, 30% of the barriers differed by over 0.25 eV (14% of their mean), and the worst by 2.5 eV, which can reverse the change on switching. So such a difference may come from the face that was found, and not from the film or electrode."], "members": [{"member": "AlN", "note": "Its cell has 42 Å², with an electrode strained by up to 2%.", "r²SCAN+rVV10": 2.53, "PBEsol": 2.1, "LDA": 2.19, "RPBE": 2.17, "TASK": 3.36}, {"member": "Al₀.₆₇Sc₀.₃₃N", "note": "Its cell has 83 Å², with an electrode strained by up to 5%.", "r²SCAN+rVV10": 0.99, "PBEsol": 0.77, "LDA": 0.73, "RPBE": 0.85, "TASK": 1.38}], "agreement": {"margin": 0.05, "all methods": {"on_each_member's_sign": {"agree": 2, "disagree": 0}, "on_each_pair's_order": {"agree": 1, "disagree": 0}}, "PBEsol against r²SCAN+rVV10": {"on_each_member's_sign": {"agree": 2, "disagree": 0}, "on_each_pair's_order": {"agree": 1, "disagree": 0}, "mean_difference": -0.325, "mean_absolute_difference_as_percent_of_the_mean_size": 18.5, "mean_absolute_difference_in_changes_between_members_as_percent_of_their_mean_size": 13.6}, "LDA against r²SCAN+rVV10": {"on_each_member's_sign": {"agree": 2, "disagree": 0}, "on_each_pair's_order": {"agree": 1, "disagree": 0}, "mean_difference": -0.3, "mean_absolute_difference_as_percent_of_the_mean_size": 17.0, "mean_absolute_difference_in_changes_between_members_as_percent_of_their_mean_size": 5.2}, "RPBE against r²SCAN+rVV10": {"on_each_member's_sign": {"agree": 2, "disagree": 0}, "on_each_pair's_order": {"agree": 1, "disagree": 0}, "mean_difference": -0.25, "mean_absolute_difference_as_percent_of_the_mean_size": 14.2, "mean_absolute_difference_in_changes_between_members_as_percent_of_their_mean_size": 14.3}, "TASK against r²SCAN+rVV10": {"on_each_member's_sign": {"agree": 2, "disagree": 0}, "on_each_pair's_order": {"agree": 1, "disagree": 0}, "mean_difference": 0.61, "mean_absolute_difference_as_percent_of_the_mean_size": 34.7, "mean_absolute_difference_in_changes_between_members_as_percent_of_their_mean_size": 28.6}}}, {"quantity": "the electron barrier at the top electrode, with the polarisation pointing away from it, with HSE06's band edges, in eV", "methods_and_checks": ["Each is a shorted, periodic stack at 0 K, relaxed in r²SCAN+rVV10 in VASP from one domain, with interfaces that the learned potential PET-MAD proposed. The other methods are single points on that structure. The electrodes are strained onto the film, by amounts and in cells that can differ between members. An alloy is one ordered arrangement. A stack with an electrode of pure Fe, Co or Ni has collinear spin, and any other has no spin, even if it's magnetic. A barrier is the distance from the Fermi level to the film's band edge, extrapolated to its outermost cations along the straight line of the electrostatic potential at its middle's atoms, whose slope is the field. In a polar (001) fluorite that line is fitted with a tail from each face, which falls to 31% a plane, so its field is the one that the middle would have without the faces' distortions. The values with HSE06's edges are r²SCAN+rVV10's, moved by HSE06's shift of the edge in the film's bulk, so for one bulk their changes are r²SCAN+rVV10's own. These ideal interfaces miss our marks against measured ones, which are rough, oxidised and full of defects. Our 52 barriers with HSE06's edges are a mean of 0.6 eV (28%) off, counting three that we couldn't calculate as wholly wrong, and their changes between electrodes 0.47 eV (94%), with 71% of signs right. In GaN the Fermi level always came out too near the valence band, by up to 1.2 eV. In our own tests, HSE06 in the whole stack differed from its edges alone by a mean of 0.15 eV, and by up to 0.7 (25%). An electrode twice as thick moved two stacks' barriers by up to 0.07 eV (3%), and Quantum ESPRESSO matched VASP's PBEsol barriers to a mean of 0.01 eV (under 1%). Faces of nearly the same energy can have very different barriers, and the search can miss a lower one. Between HfO₂, Hf₀.₅Zr₀.₅O₂ and ZrO₂ on one electrode, beyond the usual shift between those films, 30% of the barriers differed by over 0.25 eV (14% of their mean), and the worst by 2.5 eV, which can reverse the change on switching. So such a difference may come from the face that was found, and not from the film or electrode."], "members": [{"member": "AlN", "note": "Its cell has 42 Å², with an electrode strained by up to 2%.", "HSE06's edges on r²SCAN+rVV10's line-up": 3.69}, {"member": "Al₀.₆₇Sc₀.₃₃N", "note": "Its cell has 83 Å², with an electrode strained by up to 5%.", "HSE06's edges on r²SCAN+rVV10's line-up": 2.27}]}, {"quantity": "the electron barrier at the top electrode, with the polarisation pointing away from it, in eV", "methods_and_checks": ["Each is a shorted, periodic stack at 0 K, relaxed in r²SCAN+rVV10 in VASP from one domain, with interfaces that the learned potential PET-MAD proposed. The other methods are single points on that structure. The electrodes are strained onto the film, by amounts and in cells that can differ between members. An alloy is one ordered arrangement. A stack with an electrode of pure Fe, Co or Ni has collinear spin, and any other has no spin, even if it's magnetic. A barrier is the distance from the Fermi level to the film's band edge, extrapolated to its outermost cations along the straight line of the electrostatic potential at its middle's atoms, whose slope is the field. In a polar (001) fluorite that line is fitted with a tail from each face, which falls to 31% a plane, so its field is the one that the middle would have without the faces' distortions. These ideal interfaces miss our marks against measured ones, which are rough, oxidised and full of defects. Our 52 barriers with HSE06's edges are a mean of 0.6 eV (28%) off, counting three that we couldn't calculate as wholly wrong, and their changes between electrodes 0.47 eV (94%), with 71% of signs right. In GaN the Fermi level always came out too near the valence band, by up to 1.2 eV. In our own tests, HSE06 in the whole stack differed from its edges alone by a mean of 0.15 eV, and by up to 0.7 (25%). An electrode twice as thick moved two stacks' barriers by up to 0.07 eV (3%), and Quantum ESPRESSO matched VASP's PBEsol barriers to a mean of 0.01 eV (under 1%). Faces of nearly the same energy can have very different barriers, and the search can miss a lower one. Between HfO₂, Hf₀.₅Zr₀.₅O₂ and ZrO₂ on one electrode, beyond the usual shift between those films, 30% of the barriers differed by over 0.25 eV (14% of their mean), and the worst by 2.5 eV, which can reverse the change on switching. So such a difference may come from the face that was found, and not from the film or electrode."], "members": [{"member": "AlN", "note": "Its cell has 42 Å², with an electrode strained by up to 2%.", "r²SCAN+rVV10": 3.59, "PBEsol": 3.04, "LDA": 3.14, "RPBE": 3.13, "TASK": 4.49}, {"member": "Al₀.₆₇Sc₀.₃₃N", "note": "Its cell has 83 Å², with an electrode strained by up to 5%.", "r²SCAN+rVV10": 1.93, "PBEsol": 1.59, "LDA": 1.56, "RPBE": 1.71, "TASK": 2.4}], "agreement": {"margin": 0.05, "all methods": {"on_each_member's_sign": {"agree": 2, "disagree": 0}, "on_each_pair's_order": {"agree": 1, "disagree": 0}}, "PBEsol against r²SCAN+rVV10": {"on_each_member's_sign": {"agree": 2, "disagree": 0}, "on_each_pair's_order": {"agree": 1, "disagree": 0}, "mean_difference": -0.445, "mean_absolute_difference_as_percent_of_the_mean_size": 16.1, "mean_absolute_difference_in_changes_between_members_as_percent_of_their_mean_size": 12.7}, "LDA against r²SCAN+rVV10": {"on_each_member's_sign": {"agree": 2, "disagree": 0}, "on_each_pair's_order": {"agree": 1, "disagree": 0}, "mean_difference": -0.41, "mean_absolute_difference_as_percent_of_the_mean_size": 14.9, "mean_absolute_difference_in_changes_between_members_as_percent_of_their_mean_size": 4.8}, "RPBE against r²SCAN+rVV10": {"on_each_member's_sign": {"agree": 2, "disagree": 0}, "on_each_pair's_order": {"agree": 1, "disagree": 0}, "mean_difference": -0.34, "mean_absolute_difference_as_percent_of_the_mean_size": 12.3, "mean_absolute_difference_in_changes_between_members_as_percent_of_their_mean_size": 14.5}, "TASK against r²SCAN+rVV10": {"on_each_member's_sign": {"agree": 2, "disagree": 0}, "on_each_pair's_order": {"agree": 1, "disagree": 0}, "mean_difference": 0.685, "mean_absolute_difference_as_percent_of_the_mean_size": 24.8, "mean_absolute_difference_in_changes_between_members_as_percent_of_their_mean_size": 25.9}}}, {"quantity": "the upward polarisation in the film's middle, as a share of the bulk's at the same strain, after relaxing from the upward state", "methods_and_checks": ["Each is a shorted, periodic stack at 0 K, relaxed in r²SCAN+rVV10 in VASP from one domain, with interfaces that the learned potential PET-MAD proposed. The other methods are single points on that structure. The electrodes are strained onto the film, by amounts and in cells that can differ between members. An alloy is one ordered arrangement. A stack with an electrode of pure Fe, Co or Ni has collinear spin, and any other has no spin, even if it's magnetic. The barriers' changes on switching also miss our mark. Eight are a mean of 0.7 eV (130%) from measured ones, which is worse than guessing no change. SrRuO₃'s screening length on BaTiO₃ is 2.1 and 3.4 times two measured ones. An electrode twice as thick moved two stacks' changes by 0.05 eV (14 and 10%). Faces of nearly the same energy can have very different barriers, and the search can miss a lower one. Between HfO₂, Hf₀.₅Zr₀.₅O₂ and ZrO₂ on one electrode, beyond the usual shift between those films, 30% of the barriers differed by over 0.25 eV (14% of their mean), and the worst by 2.5 eV, which can reverse the change on switching. So such a difference may come from the face that was found, and not from the film or electrode."], "members": [{"member": "AlN", "note": "Its cell has 42 Å², with an electrode strained by up to 2%.", "r²SCAN+rVV10": 0.98}, {"member": "Al₀.₆₇Sc₀.₃₃N", "note": "Its cell has 83 Å², with an electrode strained by up to 5%.", "r²SCAN+rVV10": 0.94}]}, {"quantity": "the top electrode's electron barrier with the polarisation pointing away from it, less that with it pointing towards it, in eV", "methods_and_checks": ["Each is a shorted, periodic stack at 0 K, relaxed in r²SCAN+rVV10 in VASP from one domain, with interfaces that the learned potential PET-MAD proposed. The other methods are single points on that structure. The electrodes are strained onto the film, by amounts and in cells that can differ between members. An alloy is one ordered arrangement. A stack with an electrode of pure Fe, Co or Ni has collinear spin, and any other has no spin, even if it's magnetic. A barrier is the distance from the Fermi level to the film's band edge, extrapolated to its outermost cations along the straight line of the electrostatic potential at its middle's atoms, whose slope is the field. In a polar (001) fluorite that line is fitted with a tail from each face, which falls to 31% a plane, so its field is the one that the middle would have without the faces' distortions. A cubic electrode on a perovskite starts from one registry in both polarities, and otherwise each polarity has its own lowest interfaces. A change in their bonding can outweigh the imperfect screening, and reverse the sign. The barriers' changes on switching also miss our mark. Eight are a mean of 0.7 eV (130%) from measured ones, which is worse than guessing no change. SrRuO₃'s screening length on BaTiO₃ is 2.1 and 3.4 times two measured ones. An electrode twice as thick moved two stacks' changes by 0.05 eV (14 and 10%). Faces of nearly the same energy can have very different barriers, and the search can miss a lower one. Between HfO₂, Hf₀.₅Zr₀.₅O₂ and ZrO₂ on one electrode, beyond the usual shift between those films, 30% of the barriers differed by over 0.25 eV (14% of their mean), and the worst by 2.5 eV, which can reverse the change on switching. So such a difference may come from the face that was found, and not from the film or electrode."], "members": [{"member": "AlN", "note": "Its cell has 42 Å², with an electrode strained by up to 2%.", "r²SCAN+rVV10": 1.06, "PBEsol": 0.94, "LDA": 0.95, "RPBE": 0.96, "TASK": 1.12}, {"member": "Al₀.₆₇Sc₀.₃₃N", "note": "Its cell has 83 Å², with an electrode strained by up to 5%.", "r²SCAN+rVV10": 0.94, "PBEsol": 0.83, "LDA": 0.83, "RPBE": 0.86, "TASK": 1.02}], "agreement": {"margin": 0.05, "all methods": {"on_each_member's_sign": {"agree": 2, "disagree": 0}, "on_each_pair's_order": {"agree": 1, "disagree": 0}}, "PBEsol against r²SCAN+rVV10": {"on_each_member's_sign": {"agree": 2, "disagree": 0}, "on_each_pair's_order": {"agree": 1, "disagree": 0}, "mean_difference": -0.115, "mean_absolute_difference_as_percent_of_the_mean_size": 11.5, "mean_absolute_difference_in_changes_between_members_as_percent_of_their_mean_size": 8.3}, "LDA against r²SCAN+rVV10": {"on_each_member's_sign": {"agree": 2, "disagree": 0}, "on_each_pair's_order": {"agree": 1, "disagree": 0}, "mean_difference": -0.11, "mean_absolute_difference_as_percent_of_the_mean_size": 11.0, "mean_absolute_difference_in_changes_between_members_as_percent_of_their_mean_size": 0.0}, "RPBE against r²SCAN+rVV10": {"on_each_member's_sign": {"agree": 2, "disagree": 0}, "on_each_pair's_order": {"agree": 1, "disagree": 0}, "mean_difference": -0.09, "mean_absolute_difference_as_percent_of_the_mean_size": 9.0, "mean_absolute_difference_in_changes_between_members_as_percent_of_their_mean_size": 16.7}, "TASK against r²SCAN+rVV10": {"on_each_member's_sign": {"agree": 2, "disagree": 0}, "on_each_pair's_order": {"agree": 1, "disagree": 0}, "mean_difference": 0.07, "mean_absolute_difference_as_percent_of_the_mean_size": 7.0, "mean_absolute_difference_in_changes_between_members_as_percent_of_their_mean_size": 16.7}}}, {"quantity": "the top electrode's effective screening length, in Å", "methods_and_checks": ["Each is a shorted, periodic stack at 0 K, relaxed in r²SCAN+rVV10 in VASP from one domain, with interfaces that the learned potential PET-MAD proposed. The other methods are single points on that structure. The electrodes are strained onto the film, by amounts and in cells that can differ between members. An alloy is one ordered arrangement. A stack with an electrode of pure Fe, Co or Ni has collinear spin, and any other has no spin, even if it's magnetic. A barrier is the distance from the Fermi level to the film's band edge, extrapolated to its outermost cations along the straight line of the electrostatic potential at its middle's atoms, whose slope is the field. In a polar (001) fluorite that line is fitted with a tail from each face, which falls to 31% a plane, so its field is the one that the middle would have without the faces' distortions. The effective screening length is ε₀ times the barrier's change on switching, over the displacement field's. A cubic electrode on a perovskite starts from one registry in both polarities, and otherwise each polarity has its own lowest interfaces. A change in their bonding can outweigh the imperfect screening, and reverse the sign. The barriers' changes on switching also miss our mark. Eight are a mean of 0.7 eV (130%) from measured ones, which is worse than guessing no change. SrRuO₃'s screening length on BaTiO₃ is 2.1 and 3.4 times two measured ones. An electrode twice as thick moved two stacks' changes by 0.05 eV (14 and 10%). Faces of nearly the same energy can have very different barriers, and the search can miss a lower one. Between HfO₂, Hf₀.₅Zr₀.₅O₂ and ZrO₂ on one electrode, beyond the usual shift between those films, 30% of the barriers differed by over 0.25 eV (14% of their mean), and the worst by 2.5 eV, which can reverse the change on switching. So such a difference may come from the face that was found, and not from the film or electrode."], "members": [{"member": "AlN", "note": "Its cell has 42 Å², with an electrode strained by up to 2%.", "r²SCAN+rVV10": 0.036}, {"member": "Al₀.₆₇Sc₀.₃₃N", "note": "Its cell has 83 Å², with an electrode strained by up to 5%.", "r²SCAN+rVV10": 0.043}]}, {"quantity": "the field along the polarisation, in MV/cm", "methods_and_checks": ["Each is a shorted, periodic stack at 0 K, relaxed in r²SCAN+rVV10 in VASP from one domain, with interfaces that the learned potential PET-MAD proposed. The other methods are single points on that structure. The electrodes are strained onto the film, by amounts and in cells that can differ between members. An alloy is one ordered arrangement. A stack with an electrode of pure Fe, Co or Ni has collinear spin, and any other has no spin, even if it's magnetic. A barrier is the distance from the Fermi level to the film's band edge, extrapolated to its outermost cations along the straight line of the electrostatic potential at its middle's atoms, whose slope is the field. In a polar (001) fluorite that line is fitted with a tail from each face, which falls to 31% a plane, so its field is the one that the middle would have without the faces' distortions. A cubic electrode on a perovskite starts from one registry in both polarities, and otherwise each polarity has its own lowest interfaces. A change in their bonding can outweigh the imperfect screening, and reverse the sign. The barriers' changes on switching also miss our mark. Eight are a mean of 0.7 eV (130%) from measured ones, which is worse than guessing no change. SrRuO₃'s screening length on BaTiO₃ is 2.1 and 3.4 times two measured ones. An electrode twice as thick moved two stacks' changes by 0.05 eV (14 and 10%). Faces of nearly the same energy can have very different barriers, and the search can miss a lower one. Between HfO₂, Hf₀.₅Zr₀.₅O₂ and ZrO₂ on one electrode, beyond the usual shift between those films, 30% of the barriers differed by over 0.25 eV (14% of their mean), and the worst by 2.5 eV, which can reverse the change on switching. So such a difference may come from the face that was found, and not from the film or electrode."], "members": [{"member": "AlN", "note": "Its cell has 42 Å², with an electrode strained by up to 2%.", "r²SCAN+rVV10": -6.1, "PBEsol": -5.42, "LDA": -5.48, "RPBE": -5.5, "TASK": -6.47}, {"member": "Al₀.₆₇Sc₀.₃₃N", "note": "Its cell has 83 Å², with an electrode strained by up to 5%.", "r²SCAN+rVV10": -5.46, "PBEsol": -4.81, "LDA": -4.79, "RPBE": -4.96, "TASK": -5.93}], "agreement": {"margin": 0.3, "all methods": {"on_each_member's_sign": {"agree": 2, "disagree": 0}, "on_each_pair's_order": {"agree": 1, "disagree": 0}}, "PBEsol against r²SCAN+rVV10": {"on_each_member's_sign": {"agree": 2, "disagree": 0}, "on_each_pair's_order": {"agree": 1, "disagree": 0}, "mean_difference": 0.665, "mean_absolute_difference_as_percent_of_the_mean_size": 11.5, "mean_absolute_difference_in_changes_between_members_as_percent_of_their_mean_size": 4.7}, "LDA against r²SCAN+rVV10": {"on_each_member's_sign": {"agree": 2, "disagree": 0}, "on_each_pair's_order": {"agree": 1, "disagree": 0}, "mean_difference": 0.645, "mean_absolute_difference_as_percent_of_the_mean_size": 11.2, "mean_absolute_difference_in_changes_between_members_as_percent_of_their_mean_size": 7.8}, "RPBE against r²SCAN+rVV10": {"on_each_member's_sign": {"agree": 2, "disagree": 0}, "on_each_pair's_order": {"agree": 1, "disagree": 0}, "mean_difference": 0.55, "mean_absolute_difference_as_percent_of_the_mean_size": 9.5, "mean_absolute_difference_in_changes_between_members_as_percent_of_their_mean_size": 15.6}, "TASK against r²SCAN+rVV10": {"on_each_member's_sign": {"agree": 2, "disagree": 0}, "on_each_pair's_order": {"agree": 1, "disagree": 0}, "mean_difference": -0.42, "mean_absolute_difference_as_percent_of_the_mean_size": 7.3, "mean_absolute_difference_in_changes_between_members_as_percent_of_their_mean_size": 15.6}}}]}